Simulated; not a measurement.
{"material": "ZnO with Mg on 50% of the cation sites, with the dopants filling adjacent basal planes in turn, stress-free", "series": ["ZnO with 24 Mg on cation sites, in a cell of 48 formula units, stress-free: the dopants' arrangement changes", "ZnO with n Mg on cation sites, in a cell of 48 formula units, with the dopants filling adjacent basal planes in turn, stress-free: the number n changes"], "method": "Plane-wave PAW DFT in our DFT code, with static nuclei, in a neutral periodic cell of 48 formula units, Zn24Mg24O48. Structures were searched with the learned potential PET-MAD, which also proposed the steps, and relaxed on r²SCAN+rVV10's forces at the k-point (¼, ¼, ¼). Values in r²SCAN, PBEsol and LDA are each relaxed again in that functional, on its own lattice, and HSE06's are single points on the r²SCAN+rVV10 structures. Energies, gaps and charges are taken on four k-points that include Γ, after a search for lower electronic states, which also tries spin in the main method, and in the others if the gap is narrow. A gap is between the last filled and the first empty level there, a defect's included. The smooth cutoff is centred at 570 eV, or 510 eV in HSE06. The cell's size and c/a are free, and it keeps its hexagonal shape. Coordinations are Hoppe's effective ones, with their weighted bond lengths. The dopants' and vacancies' sites aren't searched again in the reversed state, so it can differ in energy. Uniform reversal is a climbing elastic band on which the columns of atoms along c are held in step. The atoms are otherwise free. A barrier is its top over the starting state. That top wasn't tested for a second unstable direction, so a lower way may lie beside it. The polarisation is half the charge that a reversal moves along c, by Berry phases. Those phases, and the images' and the reversed state's energies, are at (¼, ¼, ¼). The steepest slope is the field along c at which the band's own path would run downhill throughout. Nothing is relaxed in a field, so it only estimates the intrinsic coercive field. Real films switch by nuclei and moving walls, at lower fields. The free path holds no atoms, and its barrier depends on the cell's size. It was searched with PET-MAD, on which its way between the saddles rests. The other methods have only the saddle that is highest in the main one.", "known_errors": ["The checks against measurements give mean differences, for r²SCAN+rVV10 unless another method is named. Our marks were set beforehand. A value's is in brackets, and changes between compositions or stresses have to be within 50% of their size, with 80% going the right way.", "The polarisation, against the remanent one of AlScN, AlBN, AlYN, AlGdN, GaScN and ZnMgO films: 7% off on 15 values (mark 10%); the changes are 37% off; 6 of 6 go the right way. This met our marks.", "The steepest slope of a uniform reversal's energy against its polarisation, in stress-free cells, against alloy films' coercive fields: 4.0 times as large on 9 values (mark 50%). This missed our marks. In clamped AlScN it's 6 times. Films switch by nuclei and moving walls.", "That slope's relative changes, against those of coercive fields: the changes are 39% off; 12 of 14 go the right way. This met our marks.", "Barriers have no measured values. Other dopants weren't checked, nor the effects of vacancies.", "VASP's r²SCAN+rVV10 differs by 1% on 6 barriers (of 228 meV per formula unit on average).", "In undoped crystals, on 24 barriers (of 409 meV per formula unit on average), the differences from the RPA are 3% for r²SCAN+rVV10, 4% for r²SCAN, 8% for PBEsol, 4% for LDA and 2% for HSE06.", "The free path is searched twice, the second time harder, and the lower sound one is kept. ", "Our DFT code warns that the Berry phases' mesh is coarse, but 2×2×4 k-points changed 7 polarisations by 0.2% at most.", "Another quasi-random arrangement of the dopants changed 12 uniform barriers by 4% on average, and 19 meV per formula unit at most."], "starting_state": {"r²SCAN+rVV10": {"a_A": 3.252, "c_A": 5.119, "c_over_a": 1.574, "mean_u": 0.3865, "least_and_most_buckling_of_a_column_A": [0.58, 0.58], "volume_per_cation_site_A3": 23.44, "by_element": {"Mg": {"coordination": 4.0, "bond_A": 1.964, "bader_charge_e": 1.73}, "Zn": {"coordination": 4.0, "bond_A": 1.973, "bader_charge_e": 1.28}, "O": {"coordination": 4.0, "bond_A": 1.969, "bader_charge_e": -1.51}}}, "gap_eV": {"r²SCAN+rVV10": 2.1, "HSE06": 3.4}}, "uniform_reversal": {"by the layered hexagonal structure": {"motion": "Each buckled layer flattens, and buckles the other way.", "barrier_meV_per_formula_unit": {"r²SCAN+rVV10": 33.0, "r²SCAN": 39.3, "PBEsol": 37.4, "LDA": 33.9, "HSE06": 46.4}, "polarisation_uC_per_cm2": {"r²SCAN+rVV10": 79.8, "r²SCAN": 79.8, "PBEsol": 79.6, "LDA": 81.6}, "steepest_slope_as_a_field_there_and_back_MV_per_cm": {"r²SCAN+rVV10": [9.5, 9.5], "r²SCAN": [10.9, 10.9], "PBEsol": [10.0, 10.0], "LDA": [9.7, 9.7]}, "reversed_state's_energy_meV_per_formula_unit": {"r²SCAN+rVV10": 0.0, "r²SCAN": 0.0, "PBEsol": 0.0, "LDA": 0.0}, "r²SCAN+rVV10": {"anions'_mean_travel_against_the_cations_A": 1.162, "effective_charge_of_an_anion_over_that_travel_e": -2.01, "images": {"charge_switched_uC_per_cm2": [0.0, 6.6, 14.4, 24.0, 36.9, 57.5, 79.7, 102.1, 122.7, 135.5, 145.3, 153.0, 159.6], "energy_meV_per_formula_unit": [0.0, 4.9, 15.7, 27.2, 33.0, 21.2, 1.9, 21.1, 33.0, 27.2, 15.6, 4.9, 0.0], "largest_force_left_eV_per_A": 0.03}}, "top": {"r²SCAN+rVV10": {"a_A": 3.373, "c_A": 4.61, "c_over_a": 1.367, "mean_u": 0.5568, "least_and_most_buckling_of_a_column_A": [-0.26, -0.26], "volume_per_cation_site_A3": 22.71, "by_element": {"Mg": {"coordination": 4.1, "bond_A": 1.983, "bader_charge_e": 1.74}, "Zn": {"coordination": 4.0, "bond_A": 1.988, "bader_charge_e": 1.29}, "O": {"coordination": 4.0, "bond_A": 1.985, "bader_charge_e": -1.51}}}, "gap_eV": {"r²SCAN+rVV10": 2.31, "HSE06": 3.59}}}}, "lowest_free_path_found": {"search": "PET-MAD relaxed 10 paths, towards 1 reversed state. The one that was kept, by its r²SCAN+rVV10 top, began as the route by the layered hexagonal structure, taken as a moving front. It has 2 high summits in PET-MAD, of which r²SCAN+rVV10 refined 2.", "barrier_meV_per_formula_unit": {"r²SCAN+rVV10": 33.0, "r²SCAN": 39.2, "PBEsol": 37.3, "LDA": 33.9, "HSE06": 46.4}, "note": "Its columns are in step at its top, as at a saddle of uniform reversal, though a single atom can lead the motion there.", "r²SCAN+rVV10": {"barrier_eV_per_cell": 1.58, "columns_at_the_top": {"under a fifth of the way": 0, "on their way": 24, "over four fifths of the way": 0}}, "top": {"r²SCAN+rVV10": {"a_A": 3.374, "c_A": 4.608, "c_over_a": 1.366, "mean_u": 0.5566, "least_and_most_buckling_of_a_column_A": [-0.26, -0.26], "volume_per_cation_site_A3": 22.71, "by_element": {"Mg": {"coordination": 4.1, "bond_A": 1.983, "bader_charge_e": 1.74}, "Zn": {"coordination": 4.0, "bond_A": 1.988, "bader_charge_e": 1.29}, "O": {"coordination": 4.0, "bond_A": 1.985, "bader_charge_e": -1.51}}}, "gap_eV": {"r²SCAN+rVV10": 2.32, "HSE06": 3.59}}}, "changes": {"from": "ZnO with Mg on 50% of the cation sites, stress-free", "the barrier to uniform reversal by the layered hexagonal structure, in meV per formula unit": {"r²SCAN+rVV10": 2.0, "r²SCAN": 1.7, "PBEsol": 2.0, "LDA": 2.2, "HSE06": 1.0, "methods_agree_on_the_sign": "too close to tell"}, "the barrier on the lowest free path found, in meV per formula unit": {"r²SCAN+rVV10": 2.0, "r²SCAN": 1.7, "PBEsol": 2.0, "LDA": 2.3, "HSE06": 1.2, "methods_agree_on_the_sign": "too close to tell"}, "the polarisation that reverses by the layered hexagonal structure, in μC/cm²": {"r²SCAN+rVV10": -0.8, "r²SCAN": -0.8, "PBEsol": -1.0, "LDA": -1.1, "methods_agree_on_the_sign": "yes"}}, "r²SCAN+rVV10_structure_at_the_top_by_the_layered_hexagonal_structure": {"cell_A": [[10.12, 0.0, 0.0], [0.0, 11.685, 0.0], [0.0, 0.0, 9.219]], "fractional_positions": {"Mg": "0.0000 0.0000 0.9606; 0.1667 0.2500 0.9606; 0.0000 0.1667 0.2085; 0.1667 0.4167 0.2085; 0.0000 0.5000 0.9606; 0.1667 0.7500 0.9606; 0.0000 0.6667 0.2085; 0.1667 0.9167 0.2085; 0.3334 0.0000 0.9606; 0.5000 0.2500 0.9606; 0.3334 0.1667 0.2085; 0.5000 0.4167 0.2085; 0.3334 0.5000 0.9606; 0.5000 0.7500 0.9606; 0.3334 0.6667 0.2085; 0.5000 0.9167 0.2085; 0.6667 0.0000 0.9606; 0.8334 0.2500 0.9606; 0.6667 0.1667 0.2085; 0.8334 0.4167 0.2085; 0.6667 0.5000 0.9607; 0.8334 0.7500 0.9606; 0.6667 0.6667 0.2085; 0.8334 0.9167 0.2085", "Zn": "0.0000 0.0000 0.4537; 0.1666 0.2500 0.4537; 0.0000 0.1667 0.7069; 0.1666 0.4167 0.7069; 0.0000 0.5000 0.4537; 0.1666 0.7500 0.4537; 0.0000 0.6667 0.7069; 0.1666 0.9167 0.7069; 0.3333 0.0000 0.4537; 0.5000 0.2500 0.4537; 0.3333 0.1667 0.7069; 0.5000 0.4167 0.7069; 0.3333 0.5000 0.4537; 0.5000 0.7500 0.4537; 0.3333 0.6667 0.7069; 0.5000 0.9167 0.7069; 0.6666 0.0000 0.4537; 0.8333 0.2500 0.4537; 0.6666 0.1667 0.7069; 0.8333 0.4167 0.7069; 0.6666 0.5000 0.4537; 0.8333 0.7500 0.4537; 0.6666 0.6667 0.7069; 0.8333 0.9167 0.7069", "O": "0.0000 0.0000 0.2321; 0.1667 0.2500 0.2321; 0.9999 0.1667 0.4819; 0.1666 0.4167 0.4819; 0.0000 0.0000 0.7390; 0.1666 0.2500 0.7390; 0.0000 0.1667 0.9904; 0.1667 0.4167 0.9904; 0.0000 0.5000 0.2321; 0.1667 0.7500 0.2321; 0.9999 0.6667 0.4819; 0.1666 0.9166 0.4819; 0.0000 0.5000 0.7390; 0.1666 0.7500 0.7390; 0.0000 0.6667 0.9904; 0.1667 0.9167 0.9904; 0.3334 0.0000 0.2321; 0.5000 0.2500 0.2321; 0.3333 0.1666 0.4819; 0.4999 0.4167 0.4819; 0.3333 0.0000 0.7390; 0.5000 0.2500 0.7390; 0.3334 0.1667 0.9904; 0.5000 0.4167 0.9904; 0.3334 0.5000 0.2321; 0.5000 0.7500 0.2321; 0.3333 0.6667 0.4819; 0.4999 0.9167 0.4819; 0.3333 0.5000 0.7390; 0.5000 0.7500 0.7390; 0.3334 0.6667 0.9904; 0.5000 0.9167 0.9904; 0.6667 0.0000 0.2321; 0.8334 0.2500 0.2321; 0.6666 0.1666 0.4819; 0.8333 0.4167 0.4819; 0.6666 0.0000 0.7390; 0.8333 0.2500 0.7390; 0.6667 0.1667 0.9904; 0.8334 0.4167 0.9904; 0.6667 0.5000 0.2321; 0.8334 0.7500 0.2321; 0.6666 0.6666 0.4819; 0.8333 0.9167 0.4819; 0.6666 0.5000 0.7390; 0.8333 0.7500 0.7390; 0.6667 0.6667 0.9904; 0.8334 0.9167 0.9904"}}, "run_times": ["one route's r²SCAN+rVV10 relaxations and elastic bands in our DFT code, with starts and steps from PET-MAD (96 atoms): 1,716 s on 8 vCPUs (Intel Xeon).", "a search for paths with PET-MAD, and its r²SCAN+rVV10 saddles in our DFT code, 2 runs (96 atoms): 1,890 to 4,940 s each on 16 vCPUs (Intel Xeon).", "r²SCAN+rVV10 single points in our DFT code, with a search for lower electronic states and Bader charges (96 atoms): 996 s on 8 vCPUs (Intel Xeon).", "the phases, bands and saddle relaxed again in r²SCAN, in our DFT code, with steps from PET-MAD (96 atoms): 480 s on 8 vCPUs (AMD EPYC).", "r²SCAN single points in our DFT code, with a search for lower electronic states (96 atoms): 237 s on 8 vCPUs (Intel Xeon).", "the phases, bands and saddle relaxed again in PBEsol, in our DFT code, with steps from PET-MAD (96 atoms): 377 s on 8 vCPUs (AMD EPYC).", "PBEsol single points in our DFT code, with a search for lower electronic states (96 atoms): 283 s on 8 vCPUs (Intel Xeon).", "the phases, bands and saddle relaxed again in LDA, in our DFT code, with steps from PET-MAD (96 atoms): 406 s on 8 vCPUs (AMD EPYC).", "LDA single points in our DFT code, with a search for lower electronic states (96 atoms): 156 s on 8 vCPUs (Intel Xeon).", "HSE06 single points in our DFT code, with a search for lower electronic states (96 atoms): 38 s on one H100.", "r²SCAN+rVV10 single points in our DFT code, with a search for lower electronic states and Berry phases (96 atoms): 183 s on 8 vCPUs (AMD EPYC).", "r²SCAN single points in our DFT code, with a search for lower electronic states and Berry phases (96 atoms): 304 s on 8 vCPUs (Intel Xeon).", "PBEsol single points in our DFT code, with a search for lower electronic states and Berry phases (96 atoms): 305 s on 8 vCPUs (Intel Xeon).", "LDA single points in our DFT code, with a search for lower electronic states and Berry phases (96 atoms): 382 s on 8 vCPUs (Intel Xeon)."]}